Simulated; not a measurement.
{"formula": "GeO2", "space_group": "P3_121", "property": "a dopant's or impurity's charge states, levels and formation energy", "of": {"defect": "Sr on Ge's site"}, "series": ["Guests on Ge's site in GeO2 (P3_121)", "Sr on Ge's site in different crystals"], "results": {"r²SCAN": {"method": {"name": "r²SCAN supercell at one k-point, searched from several starting structures in PBEsol, corrected for its size, and set against HSE06's band edges", "program": "VASP 6.6.1 for the supercells and the alignment of the band edges, and our DFT code for the host's permittivities, gap in HSE06 and competing phases, with our own scripts for the search, the relaxations and the size correction", "known_error": "As it's run here, against 16 measured levels of s and p elements on a site (12 in Si or Ge), this method was 0.09 eV off on average, or 7% of the gap (34% at worst), where guessing mid-gap is 31% off. That passed our mark. It gave no value for 2 more. The tests of the method as it's run here weren't blind: the calculation, and our rules for which values count, were refined after results on those cases had been seen, though nothing was fitted to them. Formation energies were checked only for 8 interstitial 3d metals in Si, and were 0.43 eV (16%) from measured ones on average, and mostly too low.", "formation_energies": "They are VASP's, and aren't shifted to our DFT code's, since no repeat in that code gave one. Only one of the host's elements is set by our DFT code's formation energy of the host. VASP's PAW files here are lighter, and on 247 binary compounds such files' formation energies differed from our DFT code's by 2% on average, but by up to 0.6 eV an ion in oxides."}, "values": {"stable_charges": null, "transition_levels": null, "formation_energy_with_fermi_level_at_valence_band_top_eV": null, "formation_energy_with_fermi_level_in_mid_gap_eV": null}}, "HSE06": {"method": {"name": "HSE06 supercell at one k-point, with the atoms relaxed from where r²SCAN left them after a search in PBEsol, and also from where the other hybrid did, and corrected for its size", "program": "Our DFT code, after the semilocal runs in VASP 6.6.1, with our own scripts for the search, the relaxations and the size correction", "known_error": "As it's run here, against 18 measured levels of s and p elements on a site (13 in Si or Ge), this method was 0.08 eV off on average, or 9% of the gap (36% at worst), and mostly too high, where guessing mid-gap is 32% off. That passed our mark. The tests of the method as it's run here weren't blind: the calculation, and our rules for which values count, were refined after results on those cases had been seen, though nothing was fitted to them."}, "values": {"stable_charges": null, "transition_levels": null}}, "DD-RSH-CAM": {"method": {"name": "DD-RSH-CAM supercell at one k-point, with the atoms relaxed from where r²SCAN left them after a search in PBEsol, and also from where the other hybrid did, and corrected for its size", "program": "Our DFT code, after the semilocal runs in VASP 6.6.1, with our own scripts for the search, the relaxations and the size correction", "known_error": "As it's run here, against 16 measured levels of s and p elements on a site (13 in Si or Ge), this method was 0.10 eV off on average, or 10% of the gap (42% at worst), and mostly too high, where guessing mid-gap is 31% off. That passed our mark. It gave no value for 2 more. The tests of the method as it's run here weren't blind: the calculation, and our rules for which values count, were refined after results on those cases had been seen, though nothing was fitted to them."}, "values": {"stable_charges": null, "transition_levels": null}}}, "agreement": "No functional gave this defect settled charges or levels, so there are none to compare.", "explaining_quantities": {"about": "These are for the first supercell, and the charges that came out stable, except those whose energy is only an estimate. Each functional relaxes from the last one's structure, and stops once it's predicted to gain under 8 meV more (16 in r²SCAN, after its first step), so distances may be a few hundredths of an Å off its own minimum, or still the last one's. One k-point can split bonds that should be equal, by as much as 6% for a soft centre in a narrow gap, and so a splitting of that size doesn't show a real distortion. A guest's move off its site may be false too. Orbitals are Kohn–Sham ones at the supercell's one k-point, which misses the band edges, and count from that functional's own valence-band top with no correction for the cell's charge, so they aren't transition levels. The nearest atoms needn't all be bonded.", "host_band_edges_on_r²SCAN's_structure_with_the_mean_potentials_aligned": {"r²SCAN": {"valence_band_top_eV": 0.0, "conduction_band_bottom_eV": 4.24}, "HSE06": {"valence_band_top_eV": -0.88, "conduction_band_bottom_eV": 4.61}}, "r²SCAN": {"moments_and_shares": "within VASP's atomic spheres", "nearest_atoms_of_the_replaced_atom_Å": {"O": [1.76, 1.76, 1.77, 1.77]}, "by_charge": {"+3": {"is_settled": false, "nearest_atoms_Å": {"O": [2.4, 2.44, 2.51, 2.8, 2.82, 2.92]}, "guest_off_its_site_Å": 1.2, "largest_move_of_a_host_atom_Å": 1.82, "the_cell's_moment_μB": 3, "moment_on_the_guest_μB": 0.0, "highest_filled_orbital": {"eV": 0.79, "percent_on_the_guest": 1}, "lowest_empty_orbital": {"eV": 2.06, "percent_on_the_guest": 0}}, "0": {"is_settled": false, "nearest_atoms_Å": {"O": [2.44, 2.44, 2.65, 2.66, 2.76, 2.78, 2.82, 2.83]}, "guest_off_its_site_Å": 1.44, "largest_move_of_a_host_atom_Å": 1.14, "the_cell's_moment_μB": 0, "highest_filled_orbital": {"eV": 0.61, "percent_on_the_guest": 0}, "lowest_empty_orbital": {"eV": 4.18, "percent_on_the_guest": 0}}, "-1": {"is_settled": false, "nearest_atoms_Å": {"O": [2.45, 2.45, 2.46, 2.46, 2.9, 2.91, 2.91, 2.93]}, "guest_off_its_site_Å": 1.25, "largest_move_of_a_host_atom_Å": 1.16, "the_cell's_moment_μB": 1, "moment_on_the_guest_μB": -0.01, "highest_filled_orbital": {"eV": 0.89, "percent_on_the_guest": 1}, "lowest_empty_orbital": {"eV": 2.38, "percent_on_the_guest": 0}}, "-2": {"is_settled": false, "nearest_atoms_Å": {"O": [2.35, 2.42, 2.44, 2.45, 2.88]}, "guest_off_its_site_Å": 0.32, "largest_move_of_a_host_atom_Å": 1.01, "the_cell's_moment_μB": 0, "highest_filled_orbital": {"eV": 1.02, "percent_on_the_guest": 1}, "lowest_empty_orbital": {"eV": 4.43, "percent_on_the_guest": 1}}}}, "HSE06": {"moments_and_shares": "Hirshfeld's and Voronoi's, in our DFT code", "nearest_atoms_of_the_replaced_atom_Å": {"O": [1.74, 1.74, 1.74, 1.74]}, "by_charge": {"+3": {"is_settled": false, "nearest_atoms_Å": {"O": [2.35, 2.39, 2.58, 2.78, 2.79, 2.87]}, "guest_off_its_site_Å": 1.17, "largest_move_of_a_host_atom_Å": 1.84, "the_cell's_moment_μB": 3, "moment_on_the_guest_μB": 0.03, "highest_filled_orbital": {"eV": 0.98, "percent_on_the_guest": 1}, "lowest_empty_orbital": {"eV": 3.49, "percent_on_the_guest": 0}}, "0": {"is_settled": false, "nearest_atoms_Å": {"O": [2.42, 2.42, 2.64, 2.65, 2.78, 2.8, 2.89, 2.89]}, "guest_off_its_site_Å": 1.42, "largest_move_of_a_host_atom_Å": 1.16, "the_cell's_moment_μB": 0, "highest_filled_orbital": {"eV": 0.6, "percent_on_the_guest": 1}, "lowest_empty_orbital": {"eV": 5.92, "percent_on_the_guest": 1}}, "-1": {"is_settled": false, "nearest_atoms_Å": {"O": [2.42, 2.42, 2.45, 2.45, 2.94, 2.96, 2.96, 2.97]}, "guest_off_its_site_Å": 1.22, "largest_move_of_a_host_atom_Å": 1.18, "the_cell's_moment_μB": 1, "moment_on_the_guest_μB": 0.0, "highest_filled_orbital": {"eV": 1.43, "percent_on_the_guest": 1}, "lowest_empty_orbital": {"eV": 3.63, "percent_on_the_guest": 0}}, "-2": {"is_settled": false, "nearest_atoms_Å": {"O": [2.3, 2.3, 2.39, 2.4]}, "guest_off_its_site_Å": 0.28, "largest_move_of_a_host_atom_Å": 0.83, "the_cell's_moment_μB": 0, "highest_filled_orbital": {"eV": 1.22, "percent_on_the_guest": 1}, "lowest_empty_orbital": {"eV": 6.15, "percent_on_the_guest": 0}}}}, "DD-RSH-CAM": {"moments_and_shares": "Hirshfeld's and Voronoi's, in our DFT code", "nearest_atoms_of_the_replaced_atom_Å": {"O": [1.71, 1.71, 1.72, 1.72]}, "by_charge": {"+4": {"is_settled": false, "nearest_atoms_Å": {"O": [2.49, 2.56, 2.56, 2.68, 2.72, 2.76, 2.79, 2.91]}, "guest_off_its_site_Å": 1.82, "largest_move_of_a_host_atom_Å": 2.29, "the_cell's_moment_μB": 0, "highest_filled_orbital": {"eV": 0.81, "percent_on_the_guest": 0}, "lowest_empty_orbital": {"eV": 8.54, "percent_on_the_guest": 1}}, "+3": {"is_settled": false, "nearest_atoms_Å": {"O": [2.3, 2.39, 2.6, 2.76, 2.8, 2.82]}, "guest_off_its_site_Å": 1.16, "largest_move_of_a_host_atom_Å": 1.84, "the_cell's_moment_μB": 3, "moment_on_the_guest_μB": 0.02, "highest_filled_orbital": {"eV": 1.12, "percent_on_the_guest": 1}, "lowest_empty_orbital": {"eV": 7.09, "percent_on_the_guest": 1}}, "0": {"is_settled": false, "nearest_atoms_Å": {"O": [2.42, 2.42, 2.65, 2.65, 2.76, 2.78, 2.95, 2.95]}, "guest_off_its_site_Å": 1.44, "largest_move_of_a_host_atom_Å": 1.2, "the_cell's_moment_μB": 0, "highest_filled_orbital": {"eV": 0.76, "percent_on_the_guest": 2}, "lowest_empty_orbital": {"eV": 8.77, "percent_on_the_guest": 1}}, "-1": {"is_settled": false, "nearest_atoms_Å": {"O": [2.27, 2.45, 2.46, 2.6]}, "guest_off_its_site_Å": 1.2, "largest_move_of_a_host_atom_Å": 1.21, "the_cell's_moment_μB": 1, "moment_on_the_guest_μB": 0.0, "highest_filled_orbital": {"eV": 1.86, "percent_on_the_guest": 1}, "lowest_empty_orbital": {"eV": 7.18, "percent_on_the_guest": 1}}, "-2": {"is_settled": false, "nearest_atoms_Å": {"O": [2.28, 2.28, 2.31, 2.33]}, "guest_off_its_site_Å": 0.26, "largest_move_of_a_host_atom_Å": 0.78, "the_cell's_moment_μB": 0, "highest_filled_orbital": {"eV": 1.62, "percent_on_the_guest": 2}, "lowest_empty_orbital": {"eV": 9.07, "percent_on_the_guest": 0}}}}}, "structure": {"host": {"relaxed_in": "r²SCAN", "relaxed_by": "our DFT code", "cell": {"a": 4.988, "c": 5.674}, "sites": [["Ge", "3a", 0.4511, 0, "1/3"], ["O", "6c", 0.093, 0.6968, 0.4232]], "starting_structure": "a measured one from the Crystallography Open Database"}, "defect_in_r²SCAN": {"supercell_vectors_Å": [[-4.988, -8.639, 0.0], [-9.975, 0.0, 0.0], [0.0, 0.0, -11.349]], "the_16_nearest_atoms_from_the_guest_by_charge_Å": {"+3, not settled": [["O", 0.03, -2.35, 0.48], ["O", 2.01, -0.26, 1.36], ["O", 2.15, -0.37, -1.25], ["O", 1.44, 2.39, -0.1], ["O", -0.57, 1.55, 2.28], ["O", -2.65, 0.23, 1.21], ["O", -2.66, -0.52, -1.4], ["O", -0.55, -1.82, -2.45], ["Ge", -2.24, 1.86, 1.77], ["O", -2.11, 2.75, 0.24], ["O", 2.59, 2.45, 0.29], ["Ge", -2.24, -2.13, -2.0], ["Ge", 0.27, -3.07, 2.16], ["O", -0.47, -1.91, 3.26], ["Ge", -3.81, -0.13, -0.09], ["Ge", 2.72, 0.7, 2.58]], "0, not settled": [["O", 0.0, -2.39, 0.49], ["O", 0.05, 2.38, -0.52], ["O", 2.54, 0.12, 0.72], ["O", 2.55, -0.12, -0.75], ["O", -2.42, -0.43, -1.26], ["O", -2.45, 0.44, 1.25], ["O", -0.39, 1.61, 2.28], ["O", -0.37, -1.59, -2.3], ["Ge", -2.06, 2.06, 1.87], ["Ge", -2.05, -2.05, -1.91], ["Ge", -3.61, 0.0, -0.02], ["Ge", 0.48, -2.88, 2.13], ["Ge", 0.52, 2.88, -2.16], ["O", -0.26, -1.74, 3.29], ["O", -0.22, 1.77, -3.35], ["Ge", 3.2, 1.77, 1.42]], "-1, not settled": [["O", 2.12, -0.33, -1.18], ["O", 2.12, 0.33, 1.17], ["O", -0.24, -2.39, 0.52], ["O", -0.25, 2.39, -0.53], ["O", -0.51, 1.66, 2.32], ["O", -2.58, 0.45, 1.26], ["O", -0.52, -1.67, -2.33], ["O", -2.6, -0.45, -1.28], ["Ge", -2.19, 2.08, 1.88], ["Ge", -2.2, -2.08, -1.88], ["Ge", 0.34, 2.87, -2.13], ["Ge", 0.35, -2.88, 2.12], ["Ge", -3.74, 0.0, 0.0], ["Ge", 2.9, -1.83, -1.67], ["Ge", 2.91, 1.83, 1.66], ["O", -0.42, 1.81, -3.35]], "-2, not settled": [["O", -1.36, 1.88, -0.38], ["O", -1.62, -1.73, 0.47], ["O", 1.44, 0.02, 1.97], ["O", 1.55, 0.28, -1.87], ["O", 1.67, -2.26, -0.62], ["O", -1.22, -1.75, -2.09], ["O", 1.62, 2.5, 0.72], ["Ge", 2.04, -1.38, -2.17], ["Ge", -1.04, -2.59, 1.88], ["O", 0.72, -2.49, 2.2], ["Ge", 1.89, 1.67, 2.31], ["Ge", -0.84, 2.85, -1.69], ["O", -1.39, 2.17, 2.39], ["O", 0.92, 2.86, -2.06], ["O", -3.48, -0.44, -1.18], ["Ge", -2.83, -2.08, -1.36]]}}}, "notes": {"on all the methods": ["Charges from +4 to −2 were calculated, in a supercell of 72 atoms whose images lie 10.0 Å apart. There, at one mean-value k-point, away from Γ, VASP relaxed 51 defect structures with PBEsol, and then, with r²SCAN, the best at each charge that the defect held. A relaxation stops, often at its first step in the second functional, once it is predicted to gain under 4 meV more in the first or 8 meV in the second (16 after its first step), and that gain is counted. One that runs out of steps may have up to 50 meV left. The size correction (after Kumagai and Oba) uses a static permittivity of 5.9 to 6.0 by axis.", "Only the nearest neighbours are listed, so longer bonds may be left out.", "Every value leaves out spin–orbit coupling, which in r²SCAN hardly changes the host's gap.", "The host was relaxed with its symmetry kept. On a coarser k-mesh that both codes took, VASP's gap with the supercell's PAW files differs from our DFT code's in HSE06 by −0.032 eV (−0.6%), and in DD-RSH-CAM by −0.039 eV (−0.5%).", "DD-RSH-CAM's share of exact exchange comes from the electronic permittivity in r²SCAN, and wasn't made self-consistent. Fitted to the screening in the random-phase approximation on r²SCAN's bands, its inverse range is 1.37 Å⁻¹.", "The search can miss a lower structure. In the quickest 59 settled defects of a random sample, twelve further random starting structures at each charge that they held lowered the least energy at some Fermi level by over 0.1 eV in 8, in r²SCAN's first supercell, and by up to 1.3 eV (26% of that gap). This record's search had no such random structures.", "To scale any error here, 0.1 eV is 1.8% of this crystal's gap in HSE06. The tests and other runs of ours that the methods' notes cite mostly used earlier builds of the programs."], "on r²SCAN": ["The band edges are HSE06's, by our DFT code, 5.5 eV apart, with the top placed by VASP. Aligned by the mean electrostatic potential, HSE06's valence-band top lies 0.88 eV below r²SCAN's, and its conduction-band bottom 0.37 eV above r²SCAN's, whose gap is 4.24 eV with the supercell's settings. Unless it is said below, a deep level stays put while those edges move, so its depth changes by that edge's shift.", "The defect's levels aren't settled, since at a charge of +4 a run didn't finish or didn't settle, and at a charge of +2 a rearrangement reached the far half of the cell. Started from the same rearrangement, the perfect supercell gains nothing that matters in PBEsol, so the rearrangement is the defect's own, and reaches too far for this cell.", "The study goes on without counting those runs of the defect, so none of the numbers below is settled. As the Fermi level rises through the gap, the defect's charge goes from +3 to 0, then −1, then −2. (+3/0) lies 1.94 eV above the valence-band top and 3.54 eV below the conduction-band bottom. It takes more than one electron at once (negative U), and there the charge +2 lies 0.16 eV higher and +1 lies 0.35 eV higher. (0/−1) lies 2.69 eV above the valence-band top and 2.80 eV below the conduction-band bottom. (−1/−2) lies 3.33 eV above the valence-band top and 2.15 eV below the conduction-band bottom.", "At a charge of −2, it has 4 O at 2.35 to 2.45 Å, where Ge had 4 O at 1.75 Å, and lies 0.3 Å off the site, and 3 O atoms have moved 0.8 to 1.0 Å away from the defect's site. At a charge of −1, with one unpaired electron and 91% of the atoms' spin on two O, it has 8 O at 2.45 to 2.93 Å, where Ge had 4 O at 1.75 Å, and lies 1.2 Å off the site, and 2 O atoms have moved 1.1 to 1.2 Å away from the defect's site. At a charge of 0, it has 8 O at 2.44 to 2.83 Å, where Ge had 4 O at 1.75 Å, and lies 1.4 Å off the site, and 2 O atoms have moved 1.1 Å away from the defect's site, and two O have formed a bond of 1.49 Å. At a charge of +3, with three unpaired electrons and 89% of the atoms' spin on three O, it has 6 O at 2.40 to 2.92 Å, where Ge had 4 O at 1.75 Å, and lies 1.2 Å off the site, and one O atom has moved 1.8 Å off its site, and two O have formed a bond of 1.22 Å.", "Formation energy, not settled: 5.10 eV with the Fermi level in mid-gap (−0.66 eV at the valence-band top and 0.21 eV at the conduction-band bottom), under the conditions of growth that favour the defect most, with chemical potentials, counted from the elements at 0 K, of −6.31 eV for Sr and −3.08 eV for Ge, in equilibrium with O₂ gas at 1000 K and 1 bar and solid SrGe₂O₅ (structure by analogy). Where the energy is below zero, the defect would form until it had moved the Fermi level.", "At a charge of 0 the defect can capture an electron from the conduction-band bottom, which frees 2.80 eV. Its luminescence isn't settled, since its levels aren't, so these numbers are only for information. The atoms then move, by 6.4 amu^½ Å in mass-weighted distance, and give 2.97 eV to phonons, which is more than that, so it gives off no light. Of that relaxation, 0.11 eV is the correction for the cell's size, mostly for the ions' polarisation beyond it. The motion and its forces are only those within the cell. By the forces that set off that motion, the phonons' mean energy is 26 meV, and so the Huang–Rhys factor is 115. The two states' parabolas cross 0.00 eV up, which is the classical barrier to capture without light. Any error in HSE06's gap passes into these energies.", "At a charge of +4, +2, 0 and −2 at least one starting structure didn't settle, or moved atoms too far out for this cell, and is left out. At a charge of −2 even the tetrahedra far from the defect turn, though they keep their bonds, so the energy there depends more than usual on the cell's size.", "These further numbers aren't settled. Another state at a charge of +2 isn't counted, since a rearrangement reached the far half of the cell. If it is counted, then by r²SCAN's own states, at +4, +3, +2, +1, 0, −1 and −2, the uncounted state at a charge of +2 misses being stable by 0.08 eV.", "The chemical potentials rest on energies at 0 K in r²SCAN, by our DFT code, of the elements, the host and any competing phases, each relaxed within its symmetry and searched for lower magnetic states in small cells. Those phases were picked from lists of known and predicted crystals by earlier calculations and learned potentials' estimates, so one may have been missed. Unmeasured cells that seem to be only the host with a little of the guest weren't counted.", "The potentials depend on a compound of which our lists have no measured structure. If it isn't really so stable, the defect would usually cost less.", "By these energies, which may misrank them, this crystal lies at least 57 meV per atom above another form of its formula. Competing phases that are at least four fifths that formula were raised by as much for that part of their atoms, or that difference would count many times over.", "This Sr has no valence electron left to give once the defect's charge is −2, so at 0 the further holes are on the host's atoms."], "on HSE06": ["The defect's levels aren't settled, since at a charge of +4 a run didn't finish or didn't settle, and at a charge of +2 a rearrangement reached the far half of the cell. Started from the same rearrangement, the perfect supercell gains nothing that matters in PBEsol, so the rearrangement is the defect's own, and reaches too far for this cell. The study goes on without counting those runs of the defect, so none of the numbers below is settled.", "Our DFT code then relaxed the perfect cell and 14 of the defect's structures in HSE06, on the same lattice. The perfect cell's atoms moved by up to 0.06 Å, which gained 0.86 eV, and the defect's structures were given the same moves beforehand. The valence-band top and the gap of 5.58 eV are HSE06's by our DFT code for the crystal's own cell, whose atoms were relaxed likewise, but on a k-mesh and with its symmetry kept. That widened the gap by 0.10 eV.", "At each structure's end our DFT code searched for a lower electronic state, with the net spin free. The atoms were held in that search, so it can miss a state that is lower only once they have moved. For the states that count it found none more than 0.03 eV lower.", "At a charge of +3 the defect was also relaxed from the structure and spin that it has in DD-RSH-CAM, which gave no clearly lower state that it holds tightly. At a charge of +2 the defect was also relaxed from the structure and spin that it has in DD-RSH-CAM, which gave no clearly lower state that it holds tightly. At a charge of +1 the defect was also relaxed from the structure and spin that it has in DD-RSH-CAM, which gave no clearly lower state that it holds tightly. At a charge of −1 the defect was also relaxed from the structure and spin that it has in DD-RSH-CAM, which gave no clearly lower state that it holds tightly. At a charge of −2 the defect was also relaxed from the structure and spin that it has in DD-RSH-CAM, which gave no clearly lower state that it holds tightly.", "As the Fermi level rises through the gap, the defect's charge goes from +3 to 0, then −1, then −2. (+3/0) lies 2.15 eV above the valence-band top and 3.43 eV below the conduction-band bottom. It takes more than one electron at once (negative U), and there the charge +2 lies 0.13 eV higher and +1 lies 0.56 eV higher. (0/−1) lies 2.86 eV above the valence-band top and 2.72 eV below the conduction-band bottom. (−1/−2) lies 3.22 eV above the valence-band top and 2.37 eV below the conduction-band bottom.", "Counting from the valence-band top, the study from r²SCAN's energies, in HSE06's gap of 5.49 eV on r²SCAN's structure, has (+3/0) at 1.94 eV; (0/−1) at 2.69 eV; (−1/−2) at 3.33 eV.", "At a charge of −2, it has 4 O at 2.30 to 2.40 Å, where Ge had 4 O at 1.72 Å, and lies 0.3 Å off the site, and 4 O atoms have moved 0.7 to 0.8 Å away from the defect's site. At a charge of −1, with one unpaired electron and 92% of the atoms' spin on two O, it has 5 O at 2.42 to 2.94 Å, where Ge had 4 O at 1.72 Å, and lies 1.2 Å off the site, and 2 O atoms have moved 1.2 Å away from the defect's site. At a charge of 0, it has 8 O at 2.42 to 2.89 Å, where Ge had 4 O at 1.72 Å, and lies 1.4 Å off the site, and 2 O atoms have moved 1.1 to 1.2 Å away from the defect's site, and two O have formed a bond of 1.47 Å. At a charge of +3, with three unpaired electrons and 93% of the atoms' spin on three O, it has 5 O at 2.35 to 2.79 Å, where Ge had 4 O at 1.72 Å, and lies 1.2 Å off the site, and one O atom has moved 1.8 Å off its site, and two O have formed a bond of 1.18 Å.", "The defect's own relaxation in HSE06 gained 0.44 eV at +4, 0.39 eV at +3, 0.18 eV at +2, 0.22 eV at +1, 0.16 eV at 0, 0.09 eV at −1 and 0.33 eV at −2.", "At a charge of −1 the defect can capture a hole from the valence-band top, which frees 2.86 eV. Its luminescence isn't settled, since its levels aren't, so these numbers are only for information. The atoms then move, by 6.5 amu^½ Å in mass-weighted distance, and give 2.67 eV to phonons, so the emission peaks at 0.19 eV. Of that relaxation, 0.29 eV is the correction for the cell's size, mostly for the ions' polarisation beyond it. The motion and its forces are only those within the cell. By the forces that set off that motion, the phonons' mean energy is 21 meV, and so the Huang–Rhys factor is 129. That makes the band 0.55 eV wide at half its height in the cold, and 0.90 eV at 300 K. The two states' parabolas cross 0.00 eV up, which is the classical barrier to capture without light. Any error in HSE06's gap passes into these energies.", "At a charge of +4, +2, 0 and −2 at least one starting structure didn't settle, or moved atoms too far out for this cell, and is left out. At a charge of −2 even the tetrahedra far from the defect turn, though they keep their bonds, so the energy there depends more than usual on the cell's size.", "These further numbers aren't settled. Another state at a charge of +2 isn't counted, since a rearrangement reached the far half of the cell before the hybrid's own relaxation. If it is counted, then by HSE06's own states, at +4, +3, +2, +1, 0, −1 and −2, the uncounted state at a charge of +2 misses being stable by 0.41 eV.", "This Sr has no valence electron left to give once the defect's charge is −2, so at 0 the further holes are on the host's atoms."], "on DD-RSH-CAM": ["The defect's levels aren't settled, since at a charge of +4 a run didn't finish or didn't settle, and at a charge of +2 a rearrangement reached the far half of the cell. Started from the same rearrangement, the perfect supercell gains nothing that matters in PBEsol, so the rearrangement is the defect's own, and reaches too far for this cell. The study goes on without counting those runs of the defect, so none of the numbers below is settled.", "Our DFT code then relaxed the perfect cell and 13 of the defect's structures in DD-RSH-CAM, on the same lattice. The perfect cell's atoms moved by up to 0.12 Å, which gained 3.44 eV, and the defect's structures were given the same moves beforehand. The valence-band top and the gap of 8.38 eV are DD-RSH-CAM's by our DFT code for the crystal's own cell, whose atoms were relaxed likewise, but on a k-mesh and with its symmetry kept. That widened the gap by 0.43 eV. DD-RSH-CAM's share of exact exchange falls from 100% at short range to 34% at long range, which is the inverse of the crystal's electronic permittivity, and is half way between at 0.3 Å.", "At each structure's end our DFT code searched for a lower electronic state, with the net spin free. The atoms were held in that search, so it can miss a state that is lower only once they have moved. For the states that count it found none more than 0.03 eV lower.", "At a charge of +3 the defect was also relaxed from the structure and spin that it has in HSE06, which gave no clearly lower state that it holds tightly. At a charge of +2 the defect was also relaxed from the structure and spin that it has in HSE06, which gave no clearly lower state that it holds tightly. At a charge of −1 the defect was also relaxed from the structure and spin that it has in HSE06, which gave no clearly lower state that it holds tightly. At a charge of −2 the defect was also relaxed from the structure and spin that it has in HSE06, which gave no clearly lower state that it holds tightly.", "As the Fermi level rises through the gap, the defect's charge goes from +4 to +3, then 0, then −1, then −2. (+4/+3) lies 0.99 eV above the valence-band top and 7.38 eV below the conduction-band bottom. (+3/0) lies 4.13 eV above the valence-band top and 4.25 eV below the conduction-band bottom. It takes more than one electron at once (negative U), and there the charge +2 lies 0.01 eV higher and +1 lies 0.44 eV higher. (0/−1) lies 4.14 eV above the valence-band top and 4.24 eV below the conduction-band bottom. (−1/−2) lies 5.15 eV above the valence-band top and 3.23 eV below the conduction-band bottom.", "Counting from the valence-band top, the study from r²SCAN's energies, in HSE06's gap of 5.5 eV, has (+3/0) at 1.94 eV; (0/−1) at 2.69 eV; (−1/−2) at 3.33 eV. That puts (+3/0) 3.54 eV, (0/−1) 2.80 eV and (−1/−2) 2.15 eV below HSE06's conduction-band bottom.", "At a charge of −2, it has 4 O at 2.28 to 2.33 Å, where Ge had 4 O at 1.70 Å, and lies 0.3 Å off the site, and 4 O atoms have moved 0.6 to 0.8 Å away from the defect's site. At a charge of −1, with one unpaired electron and 91% of the atoms' spin on one O, it has 4 O at 2.27 to 2.60 Å, where Ge had 4 O at 1.70 Å, and lies 1.2 Å off the site, and 2 O atoms have moved 1.2 Å away from the defect's site. At a charge of 0, it has 8 O at 2.42 to 2.95 Å, where Ge had 4 O at 1.70 Å, and lies 1.4 Å off the site, and 2 O atoms have moved 1.2 Å away from the defect's site, and two O have formed a bond of 1.44 Å. At a charge of +3, with three unpaired electrons and 96% of the atoms' spin on three O, it has 5 O at 2.30 to 2.80 Å, where Ge had 4 O at 1.70 Å, and lies 1.2 Å off the site, and one O atom has moved 1.8 Å off its site, and two O have formed a bond of 1.16 Å. At a charge of +4, it has 8 O at 2.49 to 2.91 Å, where Ge had 4 O at 1.70 Å, and lies 1.8 Å off the site, and 2 O atoms have moved 1.9 to 2.3 Å off their sites, and two O have formed a bond of 1.37 Å.", "The defect's own relaxation in DD-RSH-CAM gained 1.66 eV at +4, 1.57 eV at +3, 0.85 eV at +2, 0.82 eV at +1, 0.55 eV at 0, 0.77 eV at −1 and 0.89 eV at −2.", "At a charge of 0 the defect can capture an electron from the conduction-band bottom, which frees 4.24 eV. Its luminescence isn't settled, since its levels aren't, so these numbers are only for information. The atoms then move, by 9.7 amu^½ Å in mass-weighted distance, and give 4.58 eV to phonons, which is more than that, so it gives off no light. Of that relaxation, 0.23 eV is the correction for the cell's size, mostly for the ions' polarisation beyond it. The motion and its forces are only those within the cell. By the forces that set off that motion, the phonons' mean energy is 48 meV, and so the Huang–Rhys factor is 96. The two states' parabolas cross 0.01 eV up, which is the classical barrier to capture without light. Any error in DD-RSH-CAM's gap passes into these energies.", "At a charge of +4, +2, 0 and −2 at least one starting structure didn't settle, or moved atoms too far out for this cell, and is left out.", "These further numbers aren't settled. Another state at a charge of +2 isn't counted, since a rearrangement reached the far half of the cell before the hybrid's own relaxation. If it is counted, then by DD-RSH-CAM's own states, at +4, +3, +2, +1, 0, −1 and −2, the uncounted state at a charge of +2 misses being stable by 0.90 eV.", "This Sr has no valence electron left to give once the defect's charge is −2, so at 0 and +4 the further holes are on the host's atoms."]}, "run_times": ["HSE06 single point, with a search for lower states, in our DFT code, 2 runs (72 atoms): 205 to 471 s each on 8 vCPUs (AMD EPYC, Intel Xeon).", "HSE06 relaxation, with a search for lower states, in our DFT code, 16 runs (72 atoms): 194 to 4,942 s each on 8 vCPUs (AMD EPYC, Intel Xeon).", "HSE06 band edges of the host in our DFT code (9 atoms): 13 s on 16 vCPUs (AMD EPYC).", "HSE06 relaxation of the host's own cell in our DFT code (9 atoms): 27 s on 8 vCPUs (AMD EPYC).", "HSE06 band edges of the host in our DFT code (9 atoms): 71 s on 8 vCPUs (Intel Xeon).", "DD-RSH-CAM single point, with a search for lower states, in our DFT code, 2 runs (72 atoms): 363 to 2,321 s each on 8 vCPUs (AMD EPYC, Intel Xeon).", "DD-RSH-CAM relaxation, with a search for lower states, in our DFT code, 16 runs (72 atoms): 320 to 8,539 s each on 8 vCPUs (AMD EPYC, Intel Xeon).", "DD-RSH-CAM band edges of the host in our DFT code (9 atoms): 24 s on 16 vCPUs (AMD EPYC).", "DD-RSH-CAM relaxation of the host's own cell in our DFT code (9 atoms): 123 s on 8 vCPUs (Intel Xeon).", "DD-RSH-CAM band edges of the host in our DFT code (9 atoms): 52 s on 8 vCPUs (Intel Xeon)."]}